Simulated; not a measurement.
{"formula": "Zr6MoPd", "space_group": "I4/mmm", "property": "electric field gradients and quadrupole couplings", "method": {"name": "r²SCAN", "program": "our DFT code", "known_error": "In our tests on 74 crystals, 83 quadrupole couplings of various elements lay typically 10% from the measured ones, and within 25% four times in five, though small ones can be far off."}, "notes": ["The gradients are for atoms at rest. Vzz is the tensor's principal value of largest size. A coupling is the size of eQVzz/h, for the isotope's tabulated quadrupole moment Q (Stone, IAEA, INDC(NDS)-0833, 2021). A site's number counts its element's sites in the structure's order.", "The gradient at Pd is what is left of large parts that cancel. In our repeats of gradients over 0.3 × 10²¹ V/m² that passed our other checks, our DFT code's and VASP's sizes differed by over a quarter at 3 of 36 sites of Pd and 12 of 55 of Pt."], "caution": "Some of these results are doubtful; see the notes after them.", "structure": {"cell": {"a": 4.707, "c": 15.003}, "sites": [["Zr", "4e", 0, 0, 0.2429], ["Zr", "8g", 0, 0.5, 0.1101], ["Mo", "2a", 0, 0, 0], ["Pd", "2b", 0, 0, 0.5]], "relaxed_in": "r²SCAN", "starting_structure": "a calculated one from the Alexandria database"}, "values": {"sites": {"Zr1": {"Vzz_1e21_V_per_m2": 2.16, "asymmetry": 0.0, "isotope": "91Zr", "quadrupole_coupling_size_MHz": 9.18, "highest_NQR_line_MHz": 2.75}, "Zr2": {"Vzz_1e21_V_per_m2": -1.08, "asymmetry": 0.66, "isotope": "91Zr", "quadrupole_coupling_size_MHz": 4.61, "highest_NQR_line_MHz": 1.29}, "Mo": {"Vzz_1e21_V_per_m2": -5.91, "asymmetry": 0.0, "Vzz_axis": "along c", "isotope": "95Mo", "quadrupole_coupling_size_MHz": 3.15, "highest_NQR_line_MHz": 0.944}, "Pd": {"Vzz_1e21_V_per_m2": 3.64, "asymmetry": 0.0, "isotope": "105Pd", "quadrupole_coupling_size_MHz": 58.1, "highest_NQR_line_MHz": 17.4}}}, "ground_state": {"method": "r²SCAN", "program": "our DFT code", "energy_above_hull_meV_per_atom": 67, "magnetic_order": "none"}, "notes_on_the_results": {"notes": ["By Löwdin's projections, Mo's d orbitals hold 5.61 electrons, and dxy + dx²−y² − (dxz + dyz)/2 − dz² is −0.04, with z along the axis of Vzz. These counts move charge from anions to cations, so they compare only between sites with like neighbours, and to about 0.03 electron. A positive imbalance makes Vzz more positive, but uneven p orbitals, which aren't counted, often outweigh it.", "At Zr1, Zr2 and Pd, a coarser mesh of k-points may change the gradient by up to a quarter, or by 0.04 × 10²¹ V/m² where it is small."]}, "run_times": {"this_property": ["Our DFT code, r²SCAN single point with electric field gradients (8 atoms, 2,700 k-points): 14 s on 16 vCPUs (AMD EPYC).", "Our DFT code, r²SCAN single point with electric field gradients (8 atoms, 1,125 k-points): 10 s on 4 vCPUs (AMD EPYC).", "Our DFT code, r²SCAN single point (8 atoms, 512 k-points): 21 s on 4 vCPUs (AMD EPYC).", "Together these used 5.8 vCPU-minutes."]}}